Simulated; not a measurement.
{"title": "A matched pair for the selective deposition of Ru: RuO₄, with benzotriazole as the inhibitor, on Ru(0001) and on SiOCH", "precursor": "RuO₄ [ruthenium tetroxide]", "inhibitor": "benzotriazole", "series": ["Selective deposition: RuO₄ [ruthenium tetroxide], after each inhibitor, on two surfaces. The first is bare Ru(0001), and the second is methylated amorphous SiO₂ (a model of SiOCH), with 2.8 Si–CH₃ and 1.4 OH per nm²"], "method": "Plane-wave PAW DFT, on periodic slabs. Learned potentials quenched any glass and proposed the poses and paths, and r²SCAN+rVV10 refined the lowest, so it gives the structures, bond lengths and charges. The other functionals' energies are single points on those structures, with hybrids only where the slab has a gap. A lower pose or path may exist, and only a few sorts of first reaction were searched. On a layer those were up to three sorts at what is left of the surface, and one attack on the inhibitor.", "known_errors": "Such calculations failed our test of whether they predict a measured selectivity. A kinetic rule, which we fixed beforehand, turned their energies into a call of growth on one surface, on the other, or with no selectivity. It was right for 22 of 50 published cases (44%), where always saying “no selectivity” is right for 25. Of the 25 selective cases it got 6 and had 3 backwards, and it called 9 of the other 25 selective. Where all the functionals agreed it was right for 19 of 38. On 24 further cases it got 11, as does that same guess. This tests the slabs, the energies and that rule together, and says nothing of any one energy's accuracy. The simpler comparisons of rates that are given here weren't tested themselves, and neither they nor the methods' agreement should be read as a forecast of whether or where a film grows. Each surface is one small, ideal patch, which is taken to stay as it is. A rate is that of the most reactive site that was found, however scarce, so a face with few such sites can seem as reactive as one with many. Steps, grain boundaries, dirt, later reactions, the precursor's decomposition in the gas and the growth of nuclei are left out, so a ratio of first steps' rates isn't a film's selectivity. This method's transition states missed our check against measurements: r²SCAN+rVV10 put 18 of 19, mostly of small molecules on silicon and metals, lower against the gas than experiments do, and was off by 0.38 eV on average (76% of their mean size, or 3.7 decades in a rate at 250 °C), and rev-vdW-DF2 by 0.30 eV (59%). A second check judged r²SCAN+rVV10's mean errors by pass marks that we fixed beforehand. Its measurements are mostly of small molecules, and its desorptions mostly of weakly bound ones, near 200 K. The 55 free-energy barriers to desorption from metals were 22% off, mostly too high, which passes, but is no better than guessing one value for all (rev-vdW-DF2 was 30% off, mostly too low, and misses). Without Au and Ag r²SCAN+rVV10's error is 32%, which would miss. The 31 on bare oxides and graphite were 18% off, which passes (rev-vdW-DF2 was 29% off, and misses). The 20 prefactors of desorption were 1.5 decades off, mostly too high, which only just passes, but is no better than guessing one value for all. The 16 free-energy barriers to a first reaction on metals were 26% off, mostly too low, which misses (rev-vdW-DF2 was 26% off, mostly too low, and misses). The 14 free-energy barriers to a layer's decomposition on metals were 51% off, mostly too high, which misses, and is no better than guessing one value for all (rev-vdW-DF2 was 50% off, and misses). The worst was four times too high, in a perfect layer that left its fragments no free site, and 3 more layers gave no value. The 10 chances that a precursor reacts at a collision were 4.2 decades off, too high in 8, which misses, and is no better than guessing one value for all (rev-vdW-DF2 was 4.0 decades off, too high in 8, and misses). About half of those references are our estimates from the dose that saturates a face, whereas the calculation is for its best site. The 12 chances that H₂ or CH₄ reacts at a collision with a metal were 1.6 decades off, too high in 12, which passes (rev-vdW-DF2 was 1.0 decades off, too high in 10, and passes). The 43 full layers' densities were 27% off, which misses. On metals the outcome was right for 42 of 43 molecules that react on heating, and 18 of 27 that leave whole, which misses. Another 5 of its slowest cases hadn't ended. No rate was checked for a precursor of Mo, Ru or Hf, on a native oxide, or for any precursor on a layer. The SiOCH slab may not be in its lowest form. ", "definitions": "Energies are electronic ones, in eV, with no zero-point term. A binding energy, a top and a reaction energy count from the surface and the molecule apart, and are negative where they lie lower. A reaction's top is its highest saddle, or what stands in for one, and its products may lie higher still. Its barrier is that top above the whole molecule's bound state, as it's given. No barrier was searched between that state and the gas or a path's start, so the desorption barrier is taken as the binding's size. A reaction's values are those of the site where its path was followed, and its product may lie lower at another. A table of the fastest reaction's rates takes each method's own fastest at each temperature. But on a layer each reaction's way in from the gas was followed too, and gives the top where it's the harder step. A star marks what is bound to the surface, and ·H a molecule or ligand that has taken up a hydrogen.", "rates": {"about": "Rates are by transition-state theory, from each named method's energies on r²SCAN+rVV10's structures, with a value for each temperature. The spread is the range of the methods' logarithms. rev-vdW-DF2 and optB88-vdW are close kin, so their agreement shows little. Gases are ideal, with their translation, rigid rotation, symmetry number and spin. Calculated vibrations are r²SCAN+rVV10's harmonic ones, of the whole molecule and of the surface's light atoms that it engages. A small imaginary one counts as real, and any under 50 cm⁻¹ is raised to that. Vibrations from the clean face are r²SCAN+rVV10's harmonic ones for the same sort of state without the inhibitor, so they leave out any entropy that crowding takes. Estimated vibrations come from a rule of ours, which turns a gas's rigid motions into soft vibrations and is fitted to calculated ones, so their prefactors are only typical ones. On 919 calculated states, most of them outside that fit, it misses the free energy's thermal part by 12% on average (about 13-fold in a rate at 280 °C), and by far more with bulky ligands, so it's shifted to match a like calculated state where there is one. Every site is taken to cover 0.2 nm², to match the calculated one, to ignore its neighbours and to trap each molecule that strikes it while it's empty. Desorption follows from that by detailed balance. “At once” marks a constant over kT/h, about 10¹³ s⁻¹, where this theory fails and no spread is given. A reaction's rate is how fast an unreacted site is converted for good, if that were its only reaction. A product can fall back until its by-product leaves, or until a further step uses it up, which is assumed to take a second. Only the time that a site spends unreacted is counted, so a rate can exceed that step's. A reaction with no barrier, whose product lies below the bound molecule, is taken straight from the gas, with no wait as that molecule, so its rate is an upper limit. An H atom that splits off an arriving molecule on a metal is assumed not to return. The rate includes the wait for a molecule, so it can't exceed the collisions, and methods that all reach that limit may still differ on the barrier. Tunnelling, other conformers and a weakly bound molecule's free gliding are left out, so the spread isn't the whole error. These are single steps on an ideal face, and not rates of growth.", "celsius": [150, 250, 350], "pressures_Pa": {"precursor": 10, "inhibitor": 100}}, "surfaces": {"Ru(0001)": {"is": "bare Ru(0001)", "work_function_eV": {"r²SCAN+rVV10": 5.15}}, "SiOCH": {"is": "methylated amorphous SiO₂ (a model of SiOCH), with 2.8 Si–CH₃ and 1.4 OH per nm²", "note": "This is one patch of 1.5 nm² of one glass, whose sites differ from each other and from other patches'. It has strained small rings, and hollows about 5 Å deep. Its methyls are all on top, where a real low-k film also has them inside, and often pores.", "slab's_band_edges_from_the_vacuum_eV": {"r²SCAN+rVV10": {"highest_filled": -7.73, "lowest_empty": -1.43}, "HSE06-D3(BJ)": {"highest_filled": -8.57, "lowest_empty": -1.24}}}}, "precursor_on_the_clean_surfaces": {"Ru(0001)": {"cell": "1.01 nm², 64 atoms before the gas, 3×3 k-points and 540 eV", "doubts": ["Some of these results are doubtful; see the notes after them."], "whole_molecule": {"held_by": "9 bonds between its O and the face's Ru and 1 bond between its Ru and the face's Ru", "shortest_distances_Å": {"its O to the face's Ru": 2.13, "its Ru to the face's Ru": 2.78}, "its_most_stretched_bond": "Ru–O, by 17%", "bader_charge_of_the_bound_molecule_e": -1.9, "binding_energy_eV": {"r²SCAN+rVV10": -4.76, "rev-vdW-DF2": -4.09, "optB88-vdW": -4.15, "spread": "0.67 eV (14%)"}, "vibrations": "calculated", "desorption": {"log10_prefactor_per_second_at_250_C": 16.8, "log10_rate_constant_per_second": {"r²SCAN+rVV10": [-39.2, -28.5, -21.2], "rev-vdW-DF2": [-31.1, -21.9, -15.7], "optB88-vdW": [-31.9, -22.5, -16.2], "spread": [8.1, 6.6, 5.5]}}}, "fastest_reaction_by_r²SCAN+rVV10_at_250_C": {"equation": "RuO₄ → RuO₃* + O*", "doubts": ["Some of these results are doubtful; see the notes after them."], "sort": "scission of its Ru–O bond", "lengths_at_its_top_Å": {"Ru–O, parting": 2.31}, "bader_charge_of_the_gas's_atoms_at_its_end_e": -2.4, "barrier_eV": "Its top lies below the bound state that is given.", "top_eV": {"r²SCAN+rVV10": -5.26, "rev-vdW-DF2": -4.54, "optB88-vdW": -4.56, "spread": "0.72 eV (14%)"}, "reaction_energy_eV": {"r²SCAN+rVV10": -5.64, "rev-vdW-DF2": -4.83, "optB88-vdW": -4.86, "spread": "0.81 eV (14%)"}, "vibrations": "calculated", "notes_on_the_results": {"doubts": ["One of its bonds parts where no saddle was located, so its saddle is that of another stage.", "Its reaction energy is that of a lower form of the product, to which no way was calculated."]}}, "log10_rate_of_the_fastest_reaction_per_site_per_second": {"r²SCAN+rVV10": [4.3, 4.3, 4.2], "rev-vdW-DF2": [4.3, 4.3, 4.2], "optB88-vdW": [4.3, 4.3, 4.2], "spread": [0.0, 0.0, 0.0]}, "notes_on_the_results": {"doubts": ["The search for poses also met a reacted state (RuO₄ → RuO₂* + O* + O*) at about -6.7 eV in r²SCAN+rVV10, below the bound molecule and every product on the surface that is given. No path to it is given, so the molecule may be held more firmly than these values and rates suggest.", "One of its paths starts from a minimum at about -5.3 eV in r²SCAN+rVV10, which lies below the bound molecule but wasn't counted as whole. A molecule that settles there is held more firmly, and may face higher barriers, than is given."]}}, "SiOCH": {"cell": "1.45 nm², 109 atoms before the gas, 1×1 k-points and 540 eV", "doubts": ["Some of these results are doubtful; see the notes after them."], "whole_molecule": {"held_by": "1 hydrogen bond between its O and the face's H", "shortest_distances_Å": {"its O to the face's H": 2.04}, "bader_charge_of_the_bound_molecule_e": -0.03, "binding_energy_eV": {"r²SCAN+rVV10": -0.6, "rev-vdW-DF2": -0.48, "optB88-vdW": -0.69, "HSE06-D3(BJ)": -0.7, "ωB97M-V": -0.58, "spread": "0.22 eV (37%)"}, "vibrations": "calculated", "desorption": {"log10_prefactor_per_second_at_250_C": 15.4, "log10_rate_constant_per_second": {"r²SCAN+rVV10": [9.5, 10.7, 11.4], "rev-vdW-DF2": [11.0, 11.9, 12.5], "optB88-vdW": [8.5, 9.8, 10.7], "HSE06-D3(BJ)": [8.4, 9.8, 10.6], "ωB97M-V": [9.8, 10.9, 11.6], "spread": [2.6, 2.1, 1.9]}}}, "fastest_reaction_by_r²SCAN+rVV10_at_250_C": {"equation": "C–H* + RuO₄ → C–(RuO₄·H)*", "doubts": ["Some of these results are doubtful; see the notes after them."], "sort": "addition of the face's C–H to two of its oxo ligands", "lengths_at_its_top_Å": {"C–H, parting": 1.49, "H–O, forming": 1.12, "O–C, forming": 2.27}, "bader_charge_of_the_gas's_atoms_at_its_end_e": -1.21, "barrier_eV": {"r²SCAN+rVV10": 1.39, "rev-vdW-DF2": 1.3, "optB88-vdW": 1.37, "HSE06-D3(BJ)": 1.3, "ωB97M-V": 1.37, "spread": "0.09 eV (6%)"}, "top_eV": {"r²SCAN+rVV10": 0.78, "rev-vdW-DF2": 0.83, "optB88-vdW": 0.68, "HSE06-D3(BJ)": 0.6, "ωB97M-V": 0.79, "spread": "0.23 eV (29%)"}, "reaction_energy_eV": {"r²SCAN+rVV10": -1.36, "rev-vdW-DF2": -1.07, "optB88-vdW": -1.23, "HSE06-D3(BJ)": -2.16, "ωB97M-V": -2.54, "spread": "1.47 eV (108%)"}, "vibrations": "calculated", "log10_prefactor_per_second_at_250_C": 11.5, "notes_on_the_results": {"doubts": ["Its reaction energy is that of a lower form of the product, to which no way was calculated."]}}, "log10_rate_of_the_fastest_reaction_per_site_per_second": {"r²SCAN+rVV10": [-8.9, -7.2, -6.0], "rev-vdW-DF2": [-9.5, -7.7, -6.4], "optB88-vdW": [-7.7, -6.3, -5.2], "HSE06-D3(BJ)": [-6.7, -5.4, -4.5], "ωB97M-V": [-9.0, -7.3, -6.1], "spread": [2.8, 2.3, 1.9]}, "other_reactions": [{"equation": "O–H* + RuO₄ → O–RuO₃(OH)*", "r²SCAN+rVV10": {"reaction_energy_eV": 0.54}, "notes_on_the_results": {"doubts": ["At 250 °C its product mostly falls back."]}}], "notes_on_the_results": {"doubts": ["The search for poses also met a reacted state at about -1.7 eV in r²SCAN+rVV10, below the bound molecule and every product on the surface that is given. No path to it is given, so the molecule may be held more firmly than these values and rates suggest."]}}}, "inhibitor_on_the_clean_surfaces": {"Ru(0001)": {"cell": "1.01 nm², 64 atoms before the gas, 3×3 k-points and 510 eV", "whole_molecule": {"held_by": "3 bonds between its N and the face's Ru and 6 bonds between its C and the face's Ru", "shortest_distances_Å": {"its N to the face's Ru": 2.11, "its C to the face's Ru": 2.19}, "its_most_stretched_bond": "N–N, by 10%", "bader_charge_of_the_bound_molecule_e": -0.93, "binding_energy_eV": {"r²SCAN+rVV10": -3.14, "rev-vdW-DF2": -2.73, "optB88-vdW": -2.46, "spread": "0.68 eV (22%)"}, "vibrations": "calculated", "desorption": {"log10_prefactor_per_second_at_250_C": 19.4, "log10_rate_constant_per_second": {"r²SCAN+rVV10": [-18.5, -11.2, -6.3], "rev-vdW-DF2": [-13.5, -7.2, -3.0], "optB88-vdW": [-10.3, -4.6, -0.8], "spread": [8.2, 6.6, 5.5]}}}, "fastest_reaction_by_r²SCAN+rVV10_at_250_C": {"equation": "benzotriazole → C₆H₅N₃*, with its ring open", "doubts": ["Some of these results are doubtful; see the notes after them."], "sort": "scission of its N–N bond", "lengths_at_its_top_Å": {"N–N, parting": 1.95}, "bader_charge_of_the_gas's_atoms_at_its_end_e": -1.55, "barrier_eV": {"r²SCAN+rVV10": 0.22, "rev-vdW-DF2": 0.16, "optB88-vdW": 0.12, "spread": "0.10 eV (45%)"}, "top_eV": {"r²SCAN+rVV10": -2.93, "rev-vdW-DF2": -2.57, "optB88-vdW": -2.34, "spread": "0.59 eV (20%)"}, "vibrations": "calculated", "log10_prefactor_per_second_at_250_C": 13.4, "notes_on_the_results": {"doubts": ["Its reaction energy is that of a lower form of the product, to which no way was calculated."]}}, "log10_rate_of_the_fastest_reaction_per_site_per_second": {"r²SCAN+rVV10": [5.4, 5.3, 5.3], "rev-vdW-DF2": [5.4, 5.3, 5.3], "optB88-vdW": [5.4, 5.3, 5.3], "spread": [0.0, 0.0, 0.0]}, "other_reactions": [{"equation": "benzotriazole → C₆H₄N₃* + H*, by N–H scission", "doubts": ["Some of these results are doubtful; see the notes after them."], "notes_on_the_results": {"doubts": ["Its reaction energy is that of a lower form of the product, to which no way was calculated."]}}, {"equation": "benzotriazole → C₆H₄N₃* + H*, by C–H scission", "r²SCAN+rVV10": {"top_eV": -2.23}}]}, "SiOCH": {"cell": "1.45 nm², 109 atoms before the gas, 1×1 k-points and 540 eV", "whole_molecule": {"held_by": "1 hydrogen bond between its N and the face's H and 1 hydrogen bond between its H and the face's O", "shortest_distances_Å": {"its N to the face's H": 1.69, "its H to the face's O": 1.96}, "bader_charge_of_the_bound_molecule_e": 0.05, "binding_energy_eV": {"r²SCAN+rVV10": -0.94, "rev-vdW-DF2": -0.9, "optB88-vdW": -1.05, "HSE06-D3(BJ)": -1.02, "ωB97M-V": -0.94, "spread": "0.15 eV (16%)"}, "vibrations": "calculated", "desorption": {"log10_prefactor_per_second_at_250_C": 17.7, "log10_rate_constant_per_second": {"r²SCAN+rVV10": [7.6, 9.6, 10.9], "rev-vdW-DF2": [8.1, 9.9, 11.2], "optB88-vdW": [6.3, 8.5, 10.0], "HSE06-D3(BJ)": [6.7, 8.8, 10.2], "ωB97M-V": [7.7, 9.6, 10.9], "spread": [1.8, 1.4, 1.2]}}}, "fastest_reaction_by_r²SCAN+rVV10_at_250_C": {"equation": "OH* + benzotriazole → C₆H₄N₃* + H₂O", "sort": "condensation of its N–H with the face's O–H group", "lengths_at_its_top_Å": {"N–H, parting": 1.44, "Si–O, parting": 1.81, "H–O, forming": 1.08, "Si–N, forming": 1.95}, "barrier_eV": {"r²SCAN+rVV10": 1.37, "rev-vdW-DF2": 1.4, "optB88-vdW": 1.46, "HSE06-D3(BJ)": 1.5, "ωB97M-V": 1.5, "spread": "0.13 eV (9%)"}, "top_eV": {"r²SCAN+rVV10": 0.43, "rev-vdW-DF2": 0.5, "optB88-vdW": 0.41, "HSE06-D3(BJ)": 0.48, "ωB97M-V": 0.56, "spread": "0.15 eV (35%)"}, "reaction_energy_with_the_by_product_in_the_gas_eV": {"r²SCAN+rVV10": 0.33, "rev-vdW-DF2": 0.31, "optB88-vdW": 0.18, "HSE06-D3(BJ)": 0.25, "ωB97M-V": 0.31, "spread": "0.15 eV (45%)"}, "desorption_barrier_of_the_by_product_eV": {"r²SCAN+rVV10": 0.31, "rev-vdW-DF2": 0.25, "optB88-vdW": 0.3, "HSE06-D3(BJ)": 0.26, "ωB97M-V": 0.28, "spread": "0.06 eV (19%)"}, "vibrations": "calculated", "log10_prefactor_per_second_at_250_C": 11.6}, "log10_rate_of_the_fastest_reaction_per_site_per_second": {"r²SCAN+rVV10": [-6.4, -5.4, -4.6], "rev-vdW-DF2": [-7.2, -6.0, -5.2], "optB88-vdW": [-6.2, -5.1, -4.5], "HSE06-D3(BJ)": [-7.0, -5.8, -5.0], "ωB97M-V": [-7.9, -6.6, -5.7], "spread": [1.7, 1.5, 1.2]}, "other_reactions": [{"equation": "benzotriazole → C₆H₄N₃* + H*, by N–H scission, opening one of the face's Si–O bonds", "notes_on_the_results": {"doubts": ["At 250 °C its product mostly falls back."]}}]}}, "inhibitor_layers": {"Ru(0001)": {"form": "a layer of C₆H₅N₃ from benzotriazole, held by N–Ru and C–Ru bonds (benzotriazole → C₆H₅N₃*)", "molecules_in_the_cell": 3, "molecules_per_nm2": 1.9, "height_Å": 3.2, "bonds_to_the_face": {"C–Ru": {"for_each_molecule": 4.3, "mean_Å": 2.31}, "N–Ru": {"for_each_molecule": 6.0, "mean_Å": 2.07}}, "share_of_the_face_hidden_from_above": 0.8, "widest_opening_from_above_Å": 3.4, "widest_opening_with_one_missing_Å": 5.8, "energy_of_adding_the_first_eV": {"r²SCAN+rVV10": -4.78, "rev-vdW-DF2": -4.21, "optB88-vdW": -3.9, "spread": "0.88 eV (18%)"}}, "SiOCH": {"form": "a layer of C₆H₄N₃ from benzotriazole, held by N–Si bonds, in place of some of the face's OH (benzotriazole + OH* → C₆H₄N₃* + H₂O)", "doubts": ["Some of these results are doubtful; see the notes after them."], "molecules_in_the_cell": 1, "molecules_per_nm2": 0.7, "height_Å": 3.7, "bonds_to_the_face": {"N–Si": {"for_each_molecule": 1.0, "mean_Å": 1.77}}, "share_of_the_face_hidden_from_above": 0.22, "widest_opening_from_above_Å": 10.3, "face's_protons_left_in_the_cell": {"O–H": 1}, "energy_of_adding_the_first_eV": {"r²SCAN+rVV10": 0.33, "rev-vdW-DF2": 0.31, "optB88-vdW": 0.18, "HSE06-D3(BJ)": 0.25, "ωB97M-V": 0.31, "spread": "0.15 eV (45%)"}, "notes_on_the_results": {"doubts": ["By r²SCAN+rVV10 this form wouldn't be taken up in 100 s at 100 Pa and then stay for a second, between 100 and 300 °C, so the layer may not form.", "The layer that we call full hides 22% of the face, not counting the face's own groups, and has an opening 10.3 Å wide. Molecules in another form might fill that.", "At 200 °C, with the inhibitor at 100 Pa and what it gives off at 0.1 Pa, this layer's free energy is about 0.2 eV a cell above that of the clean face, by r²SCAN+rVV10 and a lone molecule's thermal terms. So it would fill only with more of the inhibitor, or less of that gas."]}}}, "precursor_on_a_full_layer": {"Ru(0001)": {"cell": "1.57 nm², with 142 atoms in the slab and its layer, 2×2 k-points and a cutoff of 540 eV", "not_searched": ["No further reaction was searched, since in the learned potential the precursor reacts freely with the face itself."], "whole_molecule": {"held_by": "bonding of its O to the face's Ru and bonding of its Ru to the face's Ru", "shortest_distances_Å": {"its O to the face's Ru": 1.94}, "height_of_its_Ru_above_the_undisturbed_layer's_highest_heavy_atom_Å": -1.0, "bader_charge_of_the_bound_molecule_e": -1.65, "binding_energy_eV": {"r²SCAN+rVV10": -3.82, "rev-vdW-DF2": -3.28, "optB88-vdW": -3.67, "spread": "0.54 eV (14%)"}, "vibrations": "estimated", "desorption": {"log10_prefactor_per_second_at_250_C": 17.7, "log10_rate_constant_per_second": {"r²SCAN+rVV10": [-27.6, -18.9, -13.1], "rev-vdW-DF2": [-21.2, -13.7, -8.7], "optB88-vdW": [-25.8, -17.5, -11.8], "spread": [6.4, 5.2, 4.4]}}}, "fastest_reaction_by_r²SCAN+rVV10_at_250_C": {"equation": "RuO₄ → its products* (Ru–O parted)", "doubts": ["Some of these results are doubtful; see the notes after them."], "sort": "the reaction of a pose as DFT relaxed it", "reaction_energy_eV": {"r²SCAN+rVV10": -5.19, "rev-vdW-DF2": -4.57, "optB88-vdW": -4.69, "spread": "0.62 eV (12%)"}, "vibrations": "estimated", "notes_on_the_results": {"doubts": ["No barrier was found on the path to its product, so its rate is an upper limit.", "That nothing hinders its way from the gas is the learned potential's finding alone."]}}, "log10_rate_of_the_fastest_reaction_per_site_per_second": {"r²SCAN+rVV10": [4.3, 4.3, 4.2], "rev-vdW-DF2": [4.3, 4.3, 4.2], "optB88-vdW": [4.3, 4.3, 4.2], "spread": [0.0, 0.0, 0.0]}}, "SiOCH": "It wasn't calculated, since this layer isn't shown to stay at any of these temperatures, by any of the methods."}, "precursor_on_a_layer_with_one_molecule_missing": {"Ru(0001)": {"cell": "1.57 nm², with 128 atoms in the slab and its layer, 2×2 k-points and a cutoff of 540 eV", "not_searched": ["No further reaction was searched, since in the learned potential the precursor reacts freely with the face itself."], "whole_molecule": {"held_by": "bonding of its O to the face's Ru", "shortest_distances_Å": {"its O to the face's Ru": 1.95}, "height_of_its_Ru_above_the_undisturbed_layer's_highest_heavy_atom_Å": 0.5, "bader_charge_of_the_bound_molecule_e": -1.4, "binding_energy_eV": {"r²SCAN+rVV10": -4.45, "rev-vdW-DF2": -3.89, "optB88-vdW": -4.0, "spread": "0.56 eV (13%)"}, "vibrations": "estimated", "desorption": {"log10_prefactor_per_second_at_250_C": 17.7, "log10_rate_constant_per_second": {"r²SCAN+rVV10": [-35.1, -25.0, -18.2], "rev-vdW-DF2": [-28.5, -19.6, -13.6], "optB88-vdW": [-29.8, -20.7, -14.5], "spread": [6.6, 5.4, 4.6]}}}, "fastest_reaction_by_r²SCAN+rVV10_at_250_C": {"equation": "RuO₄ → its products* (Ru–O parted)", "doubts": ["Some of these results are doubtful; see the notes after them."], "sort": "the reaction of a pose as DFT relaxed it", "reaction_energy_eV": {"r²SCAN+rVV10": -5.5, "rev-vdW-DF2": -4.8, "optB88-vdW": -4.84, "spread": "0.70 eV (13%)"}, "vibrations": "estimated", "notes_on_the_results": {"doubts": ["No barrier was found on the path to its product, so its rate is an upper limit.", "That nothing hinders its way from the gas is the learned potential's finding alone."]}}, "log10_rate_of_the_fastest_reaction_per_site_per_second": {"r²SCAN+rVV10": [4.3, 4.3, 4.2], "rev-vdW-DF2": [4.3, 4.3, 4.2], "optB88-vdW": [4.3, 4.3, 4.2], "spread": [0.0, 0.0, 0.0]}}, "SiOCH": "It wasn't calculated, since this layer isn't shown to stay at any of these temperatures, by any of the methods."}, "comparison": {"about": "These are calculated steps on ideal slabs, and no forecast of whether or where a film grows, even where the methods agree. A rule that we built on such steps called 22 of 50 published cases of selective deposition rightly (44%), where always saying “no selectivity” gets 25. What follows comes from the same states as the rates above. The precursor's uptake is how often an empty site gains it for at least a second. Where the bound molecule stays that long, every collision is assumed to count, less any that a calculated saddle before that state turns back. Otherwise it's the collisions times the chance of its likeliest reaction that leaves its central atom there. It has a range where a product can fall back or carry that atom off, or where the whole molecule, if it ignored its neighbours, would fill most sites but leaves within a second, as the further step that uses that state up takes a second or no time. Where r²SCAN+rVV10 has a by-product leave within that second, its calculated exit is the further step, and gives no range. By our own criterion the inhibitor stays where a lone molecule takes the layer's form within 100 s at 100 Pa, and then can't return to the gas within a second. A form that loses an H to a metal, or an acidic one to a bare metallic nitride's N or a metal's adsorbed O (whose hop to the metal is assumed), stays instead unless it's over 0.2 eV uphill in free energy, with that H adsorbed or gone as H₂ at 0.1 Pa, and always where we lack the H's energy. The layer is then taken to be complete, unless heat removes one of its molecules, or takes one over the top of a scission on a metal (other than a β hydrogen's), within a second, which may only thin it, and the precursor then has no rate. Nor has it where a form that wouldn't last crosses such a top, or loses one of two fragments other than H, sooner than it returns to the gas. Otherwise, where no form stays the surface is taken to be clean, though a few molecules may still break there, and where only another form does, whose layer wasn't calculated, the precursor has no rate. A layer is full by our own cut-off on what a further molecule gains, and a missing molecule's site is as it was before the inhibitor came. Further bonds, cross-links and reactions of a molecule's leftover ligands are left out, and only a few sorts of loss were searched. A form that has given off a by-product is assumed not to return, though on a hydroxylated oxide it might, by taking a neighbouring OH's proton.", "the_inhibitor's_fate": {"Ru(0001)": {"note": "These leave out its decomposition, which has no calculated rate.", "r²SCAN+rVV10": ["stays unless it decomposes", "stays unless it decomposes", "stays unless it decomposes"], "rev-vdW-DF2": ["stays unless it decomposes", "stays unless it decomposes", "stays unless it decomposes"], "optB88-vdW": ["stays unless it decomposes", "stays unless it decomposes", "stays unless it decomposes"]}, "SiOCH": {"r²SCAN+rVV10": ["reacts too slowly to stay", "reacts too slowly to stay", "reacts too slowly to stay"], "rev-vdW-DF2": ["reacts too slowly to stay", "reacts too slowly to stay", "reacts too slowly to stay"], "optB88-vdW": ["reacts too slowly to stay", "reacts too slowly to stay", "reacts too slowly to stay"], "HSE06-D3(BJ)": ["reacts too slowly to stay", "reacts too slowly to stay", "reacts too slowly to stay"], "ωB97M-V": ["reacts too slowly to stay", "reacts too slowly to stay", "reacts too slowly to stay"]}}, "log10_of_the_precursor's_uptake_on_Ru(0001)_over_that_on_SiOCH": {"without the inhibitor": {"r²SCAN+rVV10": [13.2, 11.5, 10.2], "rev-vdW-DF2": [13.8, 11.9, 10.6], "optB88-vdW": [12.0, 10.5, 9.5], "spread": [1.8, 1.4, 1.1]}}, "at_250_C": {"the inhibitor": "By r²SCAN+rVV10, on Ru(0001) the inhibitor stays unless it decomposes, and on SiOCH it reacts too slowly to stay. On Ru(0001) one more molecule would still lower the free energy, by about 0.9 eV, so a real layer is probably denser, and may block better. On Ru(0001) no rate is given for the layer's loss by heat or H₂. The film's own surface is like Ru(0001), so in this model further doses of the inhibitor would fare on the film as they do there.", "without the inhibitor": "By r²SCAN+rVV10, on Ru(0001) the precursor binds by 4.8 eV and stays, and is assumed to be taken up at every collision, which is an upper limit, as any barrier on its way in is left out. On SiOCH the precursor is taken up by reacting (C–H* + RuO₄ → C–(RuO₄·H)*), at about 10^-7 s⁻¹. On SiOCH a reaction whose path wasn't found could be faster. Its calculated uptake is at least tenfold faster on Ru(0001) by all 3 methods."}}, "run_times": {"about": "Measured hours of all the calculations that this pair draws on, most of which other records share. A card is a GPU.", "programs": ["dft", "dft", "PET-MAD-S 1.6.0", "simple-dftd3 1.7"], "r²SCAN+rVV10": {"core_hours": 1133.22}, "rev-vdW-DF2": {"core_hours": 126.05}, "optB88-vdW": {"core_hours": 109.68}, "HSE06-D3(BJ)": {"core_hours": 0.27, "card_hours": 0.11}, "ωB97M-V": {"core_hours": 0.95, "card_hours": 0.24}, "searches, and other runs": {"core_hours": 300.25, "card_hours": 0.2}}}